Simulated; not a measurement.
{"fragment": "N2H4", "formula": "H4N2", "covered_by": "NH*, 4 in the cell, or 3.9 a nm²", "face": "Ir(111)", "about": "Part of a network of reactions for the thermal atomic layer deposition of Ir on itself. The slab was cut from the crystal at rev-vdW-DF2's lattice (a = 3.859 Å), and is 11.1 Å thick, with its lowest 67% of atoms held. In rev-vdW-DF2's tests of this slab with Cl, CO and an adatom, a finer k-mesh than the energies' moved an energy of adsorption by up to 0.02 eV (1.0%), a wider cell (where the site was the same) by 0.05 eV (2.3%), and more held layers by 0.06 eV (2.9%), where the percentages are of those energies' mean size.", "method": "Plane-wave PAW DFT in our DFT code. rev-vdW-DF2 made the structures and vibrations, from starts that learned potentials proposed, and r²SCAN+rVV10, optB88-vdW and RPBE are single points on those structures. optB88-vdW is close kin to rev-vdW-DF2, so their agreement shows little. RPBE has no dispersion, so it binds large fragments too weakly, to the slab and to each other. A star marks what is adsorbed. Energies are electronic, with no zero-point energy unless they say so. PET-MAD ran with D3 dispersion. The slab is Ir96, with its lowest 64 atoms held, in a cell of 1.03 nm² by 27.5 Å, with a dipole correction. Its k-mesh is 2×2 shifted for structures and 3×3 shifted for energies, which are extrapolated from a Gaussian smearing of 0.2 eV. Each energy had a search for lower electronic states. rev-vdW-DF2's also tested for a magnet, and the other methods have spin only where it found one. In a bond or a structure the slab's atoms are marked (s) and the layer's (l), and z is from the slab's highest atom under the layer alone. Atoms count as bonded within 1.22 times the sum of their covalent radii plus 0.1 Å, and hollows of different stacking aren't told apart. Wavenumbers are with the slab held still, so by the reduced mass the stretch of a bond to one of its atoms is too low, by up to about half where that atom is much the lighter. The layer is held still too, so the stretch of a heavy atom's bond to one of its light atoms can be several times too low. The layer's copies are spectators, and whatever the equation names is added to them. Every structure has that same count, which stay whole on the slab but are arranged anew, and its energy is taken against the layer alone, as its own search arranged it, which needn't be the lowest way. What is added can squeeze the spectators into the rest of a small cell, which can cost more than on a wide face at this coverage. Only a metal atom that is added, bare or in a complex, may bond to spectators, and not if one of its ligands is their like. Any other bond to one counts as another species, and so as another step. Whether such a layer would form, or last at a process's temperature, isn't tested here.", "the_layer_alone_in_rev-vdW-DF2": {"copies_by_their_bonds": {"N to 3 Ir": 4}}, "known_errors": ["Against 9 binding energies of H, O and small molecules on Ru, Rh and Ir, derived from measurements, the mean absolute error was 0.33 eV (29% of the mean size) in rev-vdW-DF2, 0.49 (43%) in r²SCAN+rVV10, 0.33 (29%) in optB88-vdW and 0.29 (25%) in RPBE. In rev-vdW-DF2, all of them were too strong. RPBE's error is mostly that of NH₃ and two alkanes, which it binds too weakly or not at all. In rev-vdW-DF2, 7 differences between them of over 0.2 eV (0.61 on average) were 25% off, and 100% had the right sign. So rev-vdW-DF2 missed our pass mark (0.2 eV and 25%, with differences under 50% off and 85% right in sign). Trends between faces are barely tested. No measured case had a halogen, a precursor or a large ligand, or was on Mo or a compound.", "That check is of clean faces. Among spectators only two values were checked, water's binding among O on Ru and CO's barrier to burning among O on Rh (with 0.44 of a layer, against the measured 0.5), and the mean absolute error was 0.18 eV (20% of the mean size) in rev-vdW-DF2, 0.33 (37%) in r²SCAN+rVV10, 0.18 (21%) in optB88-vdW and 0.27 (30%) in RPBE. These are too few for a pass.", "A lower arrangement may exist. A fragment that is no step's reactant has seldom had such a start.", "Of 161 random states and tops on covered faces, a search twice as long from another seed found one lower by over 0.1 eV for 29 (18%), by 1.12 eV at most, and only a higher one for 25. It found one for 1 of the 2 that had none.", "In 14 random cases with no spin in the narrower cells, VASP's r²SCAN+rVV10 gave the saddles' heights over their two ends within 0.008 eV of this program's on average (1.0% of their mean size), and 0.04 eV at worst."], "search": "The learned potential PET-MAD relaxed 72 starts, and then 32 changes to the lowest. Another learned potential relaxed the lowest again. DFT relaxed 3 of the proposed structures.", "reaction": "N2H4(g) → N2H4*", "its_energy_eV": {"covered": {"rev-vdW-DF2": -1.24, "r²SCAN+rVV10": -1.46, "optB88-vdW": -1.22, "RPBE": -0.44, "range": "1.02 eV, 94% of their mean size (0.24 eV without RPBE)", "signs": "agree"}, "clean": {"rev-vdW-DF2": -1.73, "r²SCAN+rVV10": -1.99, "optB88-vdW": -1.65, "RPBE": -0.74}}, "rise_from_the_clean_face_eV": {"rev-vdW-DF2": 0.49, "r²SCAN+rVV10": 0.53, "optB88-vdW": 0.43, "RPBE": 0.3, "range": "0.23 eV, 53% of their mean size (0.10 eV without RPBE)", "signs": "agree"}, "in_rev-vdW-DF2": {"bonded": "N to 1 Ir", "bonded_on_the_clean_face": "N to 1 Ir (×2)", "bonds_to_the_slab_Å": {"N4–Ir(s)": [2.15]}, "own_bonds_Å": {"N1–H2": 1.03, "N1–H3": 1.03, "N1–N4": 1.45, "N4–H5": 1.03, "N4–H6": 1.03}, "bader_charge_e": 0.19, "bader_charges_e": {"N1": -0.65, "H2": 0.36, "H3": 0.35, "N4": -0.65, "H5": 0.39, "H6": 0.39}, "work_function_eV": {"the_layer_alone": 4.2, "with_it": 3.88}, "wavenumbers_cm-1": "69 101 134 239 274 431 621 902 1086 1098 1195 1417 1556 1609 3225 3296 3308 3377", "to_the_nearest_spectators_Å": ["H6–N(l) 2.82", "H3–N(l) 3.07", "H6–N(l) 3.57"], "structure_Å": "N1 0.00 0.00 2.89; H2 -0.51 0.79 2.46; H3 0.97 0.17 2.58; N4 -0.42 -1.15 2.12; H5 0.17 -1.95 2.40; H6 -1.39 -1.38 2.40; Ir(s) -0.40 -1.13 -0.03; N(l) -3.15 0.49 1.24; N(l) 3.67 -0.30 1.20; N(l) -3.14 -4.26 1.22"}, "run_times": ["a search for a fragment's layers with the learned potential PET-MAD (136 atoms): 1,955 s on 16 vCPUs (AMD EPYC).", "anneals by molecular dynamics, and relaxations with a learned potential, and not DFT (104 atoms): 105 s on one shared H100.", "relaxations with a learned potential, and not DFT, 2 runs (104 to 110 atoms): 1 s each on one shared H100.", "rev-vdW-DF2 relaxation of a slab in our DFT code, 8 runs (104 to 110 atoms): 64 to 233 s each on 16 vCPUs (AMD EPYC, Intel Xeon).", "rev-vdW-DF2 single point on a slab in our DFT code, with a search for lower electronic states, 3 runs (104 to 110 atoms): 67 to 514 s each on 16 vCPUs (AMD EPYC, Intel Xeon).", "a search for a fragment's poses with the learned potential PET-MAD (102 atoms): 273 s on 16 vCPUs (AMD EPYC).", "a search for a fragment's poses among spectators with the learned potential PET-MAD (110 atoms): 781 s on 16 vCPUs (Intel Xeon).", "r²SCAN+rVV10 single point on a slab in our DFT code, with a search for lower electronic states, 2 runs (104 to 110 atoms): 235 to 326 s each on 16 vCPUs (AMD EPYC).", "optB88-vdW single point on a slab in our DFT code, with a search for lower electronic states, 2 runs (104 to 110 atoms): 59 to 149 s each on 16 vCPUs (AMD EPYC, Intel Xeon).", "RPBE single point on a slab in our DFT code, with a search for lower electronic states, 2 runs (104 to 110 atoms): 54 to 73 s each on 16 vCPUs (AMD EPYC).", "rev-vdW-DF2 force constants of an adsorbate by finite differences in our DFT code (110 atoms): 1,121 s on 16 vCPUs (Intel Xeon)."]}